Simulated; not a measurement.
{"formula": "Y2Pt4CuSb3", "space_group": "P-4m2", "property": "relaxed structure and formation energy", "method": {"name": "r²SCAN", "program": "our DFT code", "known_error": "On compounds other than oxides and halides in our tests, it missed measured formation enthalpies by 0.06 eV per atom and volumes by 1.6% on average. Its competing phases and elements may have used any of our builds. Put on one zero, their energies agreed within 0.13 meV per atom in nine of ten, but about one magnetic run in fifty ended in another state."}, "notes": ["The values with spin–orbit coupling rest on a further run, with no atom moved. All the others leave it out. In our tests on six compounds, our DFT code and VASP differed by 0.01 eV per atom on average in the coupling's effect on the formation energy.", "The hull is built from a list of measured and predicted phases of these elements, in the same method. Most of those were relaxed by a learned potential and then loosely by DFT, which in a few left the potential's cell as it was.", "In our tests the cohesive energies of 22 transition metals missed by 0.4 eV per atom on average, and a compound carries its elements' errors in proportion.", "The states at the Fermi level are averaged over about 0.1 eV.", "A label such as Pt1 counts that element's sites, in the structure's order.", "Our list of phases has no other structure of this formula, so none was compared."], "structure": {"cell": {"a": 4.414, "c": 10.628}, "sites": [["Y", "2g", 0, 0.5, 0.2496], ["Pt", "1a", 0, 0, 0], ["Pt", "1b", 0.5, 0.5, 0], ["Pt", "2g", 0, 0.5, 0.6262], ["Cu", "1c", 0.5, 0.5, 0.5], ["Sb", "1d", 0, 0, 0.5], ["Sb", "2g", 0, 0.5, 0.8633]], "relaxed_in": "r²SCAN", "before_relaxation": {"source": "a guess, made by putting other elements into a known structure and scaling its cell", "space_group": "P-4m2", "cell": {"a": 4.475, "c": 10.206}, "sites": [["Y", "2g", 0, 0.5, 0.2487], ["Pt", "1a", 0, 0, 0], ["Pt", "1b", 0.5, 0.5, 0], ["Pt", "2g", 0, 0.5, 0.6177], ["Cu", "1c", 0.5, 0.5, 0.5], ["Sb", "1d", 0, 0, 0.5], ["Sb", "2g", 0, 0.5, 0.8685]]}}, "values": {"formation_energy_eV_per_atom": -0.778, "energy_above_hull_meV_per_atom": 182, "cohesive_energy_eV_per_atom": 5.03, "band_gap_eV": 0.0, "states_at_fermi_level_per_eV_per_atom": 0.45, "unenhanced_sommerfeld_coefficient_mJ_per_K2_per_mol_of_atoms": 1.06, "density_g_per_cm3": 11.12, "volume_Å3_per_atom": 20.71, "magnetic_order": "none", "formation_energy_with_spin_orbit_eV_per_atom": -0.75, "band_gap_with_spin_orbit_eV": 0.0, "states_at_fermi_level_with_spin_orbit_per_eV_per_atom": 0.44, "dimensions_of_bonding": 3, "is_polar": false, "nearest_neighbours_Å": {"Pt–Sb": 2.52, "Pt–Cu": 2.58, "Y–Sb": 3.34}, "neighbours": {"Y": "6 Sb (4 at 3.34 and 2 at 3.46 Å), 8 Pt (4 at 3.39 and 4 at 3.45 Å) and 2 Cu at 3.46 Å [1 more Sb at 4.11 Å]", "Pt1 and Pt2": "4 Sb at 2.64 Å, 4 Pt at 3.12 Å and 4 Y at 3.45 Å", "Pt3": "3 Sb (1 at 2.52 and 2 at 2.58 Å), 2 Cu at 2.58 Å and 4 Y at 3.39 Å", "Cu": "4 Pt at 2.58 Å, 4 Sb at 3.12 Å and 4 Y at 3.46 Å [distorted cuboctahedron]", "Sb1": "4 Pt at 2.58 Å, 4 Cu at 3.12 Å and 4 Y at 3.46 Å [distorted cuboctahedron]", "Sb2": "5 Pt (1 at 2.52 and 4 at 2.64 Å) and 4 Y at 3.34 Å"}, "lowest_mixture_of_other_formulas": [{"formula": "YPtSb", "space_group": "F-43m", "share_of_atoms": 0.46, "formation_energy_eV_per_atom": -1.358, "structure_is_from": "the Materials Project"}, {"formula": "PtSb2", "space_group": "Pa-3", "share_of_atoms": 0.22, "formation_energy_eV_per_atom": -0.53, "structure_is_from": "the Materials Project"}, {"formula": "YPt3", "space_group": "Pm-3m", "share_of_atoms": 0.187, "formation_energy_eV_per_atom": -1.057, "structure_is_from": "the Materials Project"}, {"formula": "PtCu3", "space_group": "Pm-3m", "share_of_atoms": 0.133, "formation_energy_eV_per_atom": -0.158, "structure_is_from": "the Materials Project"}], "energy_above_that_mixture_meV_per_atom": 182}, "notes_on_the_results": {"notes": ["DFT reaches this structure both by itself and after a learned potential has taken the relaxation's first steps. No distortion of lower symmetry was looked for, except any that an order of spins or orbitals brings, so the crystal may be unstable against one.", "The formation energy is relative to hcp Y (ferromagnetic in r²SCAN, unlike the real metal; the moments lower that metal by about 40 meV per Y atom), fcc Pt, fcc Cu and rhombohedral Sb.", "No lower state came from starting with parallel or opposed spins."]}, "run_times": {"relaxation_and_ground_state": ["The learned potential PET-MAD, first guess at the structure, which DFT may not use (10 atoms): 12 s on 4 vCPUs (AMD EPYC).", "Our DFT code, r²SCAN single point, 9 runs (10 atoms): from 14 s (192 k-points, light settings) to 39 s (192 k-points, spin-polarised, light settings) on 4 vCPUs, summing to 3.5 min.", "Our DFT code, r²SCAN single point, 4 runs (20 atoms, spin-polarised, light settings): from 20 s (98 k-points) to 48 s (96 k-points) on 16 vCPUs (AMD EPYC), summing to 1.8 min.", "Our DFT code, r²SCAN relaxation, 2 runs (10 atoms): 16 s (196 k-points, 6 steps) and 30 s (432 k-points, 5 steps) on 16 vCPUs (AMD EPYC).", "Our DFT code, r²SCAN relaxation (10 atoms, 72 k-points, 5 steps): 21 s on 4 vCPUs (Intel Xeon).", "Our DFT code, r²SCAN single point with band energies (10 atoms, 256 k-points, bands at 121 k-points): 16 s on 16 vCPUs (AMD EPYC).", "Our DFT code, r²SCAN single point with density of states (10 atoms, 147 k-points, 1,176-point k-mesh for the density of states): 13 s on 16 vCPUs (AMD EPYC).", "Our DFT code, r²SCAN+SOC single point with density of states (10 atoms, 147 k-points, 1,176-point k-mesh for the density of states): 45 s on 16 vCPUs (AMD EPYC).", "Together these used 77 vCPU-minutes."]}}